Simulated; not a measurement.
{"formula": "NbFeCoAl", "space_group": "F-43m", "property": "optical response and colour of a metal", "method": {"name": "r²SCAN", "program": "dft", "known_error": "In our tests on 21 metals, its reflectance near 633 nm missed the measured one by 4 percentage points in the median, but by 19 to 28 in copper, TiN and AuAl₂, and in an earlier test by 38 in VN."}, "notes": ["The spectrum is that of independent particles, without local fields or spin–orbit coupling. The free electrons' damping isn't calculated, but taken as 0.1 eV. The transitions between bands are smeared by 0.1 eV, and their lifetimes, which would smooth peaks and dips, are left out.", "A reflectance is a flat surface's at normal incidence, and the colour is that of its mirror reflection in daylight. They and ε are means over polarisations. The film is free-standing and has that mean ε, and the sunlight is AM1.5G. The sphere is far smaller than the wavelength, and a value for a range is a mean over photon energy.", "These are the figures of the magnetic order that is given, and can change much with that order. The plasma energy and colour can be far off if the moments are false. Its magnetic order, with its orbitals, has less symmetry than the structure, and so adds to any difference between polarisations. Domains, or warmth, would average that part out.", "The lowest plasmon is taken as the first energy at which ε₁ rises through zero with an ε₂ under 2, or under 5 if that zero is sharp. The strongest peak of energy loss can lie far higher. Over 8 eV ε₁ often grazes zero, so the plasmon can be many eV wide, and another zero could have counted. Its energy hasn't been tested against measurement.", "The remaining notes are on the crystal's structure and ground state.", "r²SCAN puts the magnetic metals Cr, Fe and Co too low in energy beside many of their compounds, so one that has been made can seem unstable, most of all where that element is among its competing phases.", "r²SCAN can give a metal moments that are too large, or that the real one lacks, and can choose the wrong order."], "caution": "The crystal's structure or ground state is in some doubt; see the notes after the results.", "structure": {"cell": {"a": 5.952}, "sites": [["Nb", "4a", 0, 0, 0], ["Fe", "4c", 0.25, 0.25, 0.25], ["Co", "4d", 0.75, 0.75, 0.75], ["Al", "4b", 0.5, 0.5, 0.5]], "relaxed_in": "r²SCAN", "starting_structure": "a calculated one from the Open Quantum Materials Database"}, "values": {"unscreened_plasma_energy_of_free_electrons_eV": 3.63, "polarisation_of_plasmon_and_onset": "in the direction in which the crystal conducts best", "lowest_plasmon_eV": 20.22, "interband_onset_eV": null, "reflectance_percent": {"450 nm": 55, "550 nm": 53, "633 nm": 51, "650 nm": 51}, "permittivity_at_633_nm": {"ε1": 14, "ε2": 23}, "interband_ε2": {"0.5 eV": 17, "0.75 eV": 18, "1 eV": 21, "1.25 eV": 21, "1.5 eV": 21, "2 eV": 22, "3 eV": 24, "5 eV": 8.4}, "colour_CIELAB": {"L*": 77, "a*": -1, "b*": -3, "C*": 3}, "sunlight_absorbed_by_an_opaque_piece_percent": 47, "daylight_through_a_10_nm_film_percent": 17, "width_of_hyperbolic_range_eV": null, "absorption_of_a_small_sphere_in_water_um2_per_um3": {"400 to 700 nm": 8.1, "700 to 1350 nm": 4.0}, "mean_interband_ε2_from_800_to_2500_nm": 20}, "ground_state": {"method": "r²SCAN", "program": "dft", "energy_above_hull_meV_per_atom": 14, "magnetic_order": "antiferromagnetic"}, "notes_on_the_results": {"notes": ["The free electrons' plasma energy is 3.63 eV (4.4 along a, 4.4 along b and 1.1 along c). The plasmon is given for light polarised in the direction in which the crystal conducts best. That polarisation's ε₁ first rises through zero at 0.81 eV, but with an ε₂ of 25 that is too damped to count as a plasmon. The lowest zero that is sharp, or has little loss, is the plasmon at 20.22 eV.", "Up to 8 eV, the mean ε₂ of the transitions between bands has a local peak of 27 at 2.7 eV. For light polarised in the direction in which the crystal conducts best, the ε₂ of the transitions between bands is already over 1 at 0.3 eV, the lowest energy that is looked at, so no onset is given. A clear window, in which it stays under 1 just above the plasmon, is looked for only where the plasmon lies under 5 eV.", "At 633 nm, depending on the polarisation, the reflectance runs from 50 to 53%, a contrast of 3 points.", "The absorption of a small sphere of it in water has no strong, clear peak between 0.5 and 5 eV, but rises to 63 μm² per μm³ by 5 eV. The sphere's plasmon needs ε₁ near −3.5 and a small ε₂.", "From 0.3 eV, the lowest energy that is looked at, to 0.56 eV the crystal is hyperbolic: ε₁ is negative for one polarisation and positive for another, and in both larger in size than ε₂. The loss matters least at 0.36 eV, where ε is −106 + 69i along a and 29 + 12i along c. Its upper end is set by the negative ε₁, and just beyond it ε is −28 + 29i along a.", "The order of its spins splits polarisations that the structure makes alike, so its contrast between polarisations and any hyperbolic range may owe something to that order, and aren't given as values.", "The remaining notes are on the crystal's structure and ground state.", "In its magnetic order, a distortion strains the crystal by up to 2.2%, which is averaged out in the structure that is given."]}, "run_times": {"this_property": ["r²SCAN single point with independent-particle optics (8 atoms, 768 k-points, 384-point k-mesh for the optics, 114 bands, k·p interpolation between the k-points, spin-polarised): 3.2 min on 4 vCPUs (AMD EPYC)."]}}